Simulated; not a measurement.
{"formula": "Sr2Pt5Ga4", "space_group": "Fmmm", "property": "orbital make-up of the electronic states", "method": {"name": "r²SCAN, with Löwdin's projections of the states", "program": "our DFT code", "known_error": "In our tests on 61 crystals, our DFT code and VASP agreed within 0.05 eV on a centre and 1 point on a share nine times in ten, but another choice of orbitals often changes a share by 10 to 60% of itself, and typically moves a centre by 0.1 eV, or by 0.3 for an early metal's d and 0.7 for a metal's p."}, "notes": ["Our DFT code projects the states on free atoms' orbitals, made orthogonal by Löwdin's method, and our own script averages over energy, so counts and shares are approximate.", "A shell's centre is the mean energy of the middle 80% of its filled states, over all its element's atoms, and its marks are the means around their 10% and 90% points. Its count includes its share of the bonds, so a formally empty shell has one too.", "Energies are from the Fermi level, and states are counted down to −12 eV, or −17 for Ga 4s and Ga 4p. A shell may have gaps between its marks, so its centre is a mean and needn't be a level. Weight in a distant band can pull a mark far out, and the centre too.", "Densities of states are of both spins, and are converged to about 5%, except beside narrow peaks and in dips. Those at the Fermi level are averaged over about 0.1 eV, so beside a steep edge they take in its tail.", "The rest of the states lies in shells that aren't named, such as most elements' outer s, or in no orbital, as between the atoms. Most metals' empty p shells aren't projected on, so their neighbours' counts and shares take in part of that weight.", "The empty d shell of Sr is projected on for the shares, and not for the counts.", "The d shell of Sr is wide enough to take in part of the neighbours' states, so its weight at the Fermi level can be too high.", "These states are calculated without spin–orbit coupling, which would split Pt 5d."], "values": {"filled_shells": {"Pt 5d": {"electrons_per_atom": 9.1, "centre_eV": -3.67, "lower_mark_eV": -5.7, "upper_mark_eV": -2.1}, "Ga 4s": {"electrons_per_atom": 1.3, "centre_eV": -7.01, "lower_mark_eV": -9.4, "upper_mark_eV": -1.7}, "Ga 4p": {"electrons_per_atom": 2.3, "centre_eV": -3.66, "lower_mark_eV": -7.0, "upper_mark_eV": -0.7}}, "states_at_the_fermi_level_per_eV_per_atom": 0.3, "mean_states_per_eV_per_atom_in_ranges_from_the_fermi_level": {"−1.5 to 0 eV": 0.35, "−0.3 to 0 eV": 0.33, "0 to 0.3 eV": 0.3, "0 to 1.5 eV": 0.42}, "shares_at_the_fermi_level_percent": {"Ga 4p": 38, "Pt 5d": 27, "Sr 4d": 16, "Ga 4s": 7, "the rest": 12}, "states_at_the_fermi_level_per_eV_per_atom_of_its_element": {"Sr 4d": 0.26, "Pt 5d": 0.18, "Ga 4s": 0.056, "Ga 4p": 0.31}}, "structure": {"cell": {"a": 5.696, "b": 9.891, "c": 15.317}, "sites": [["Sr", "8i", 0, 0, 0.3714], ["Pt", "4a", 0, 0, 0], ["Pt", "8e", 0.25, 0.25, 0], ["Pt", "8f", 0.25, 0.25, 0.25], ["Ga", "16m", 0, 0.1623, 0.1281]], "relaxed_in": "r²SCAN", "starting_structure": "a calculated one from the Alexandria database"}, "ground_state": {"method": "r²SCAN", "program": "our DFT code", "energy_above_hull_meV_per_atom": 23, "magnetic_order": "none"}, "notes_on_the_results": {"notes": ["Within 1.5 eV of the Fermi level the density of states, per eV and atom and averaged over about 0.1 eV, is highest (0.53) at −1.30 eV. It stays above half of that from −1.63 to −0.83 eV, which reaches beyond those 1.5 eV. Within 1.5 eV of the Fermi level it is lowest (0.23) at −0.75 eV."]}, "run_times": {"this_property": ["Our DFT code, r²SCAN single point with density of states, 2 runs (11 atoms, 8×8×8 k-mesh, 14×14×14 k-mesh for the density of states): 55 to 69 s each on 16 vCPUs.", "Of these, the runs added for the analysis of the shells (methods run: r²SCAN) used 15 vCPU-minutes.", "Of these, the runs added for the analysis of the Fermi level (methods run: r²SCAN) used 18 vCPU-minutes.", "A calculation may also rest on runs that weren't added for it."]}}